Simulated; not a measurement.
{"formula": "CuSbS2", "space_group": "Pnma", "property": "electric field gradients and quadrupole couplings", "method": {"name": "r²SCAN+rVV10", "program": "dft", "known_error": "In our tests on 74 crystals, 83 quadrupole couplings of various elements lay typically 10% from the measured ones, and within 25% four times in five, though small ones can be far off."}, "notes": ["The gradients are for atoms at rest. Vzz is the tensor's principal value of largest size. A coupling is the size of eQVzz/h, for the isotope's tabulated quadrupole moment Q (Stone, IAEA, INDC(NDS)-0833, 2021). A site's number counts its element's sites in the structure's order.", "Spin–orbit coupling is left out, which can move the gradients at and beside Sb. In our tests it moved some heavy elements' by next to nothing, and Bi's in Bi₂Se₃ by over half.", "The remaining notes are on the crystal's structure and ground state.", "r²SCAN+rVV10 puts Cu's and Ag's filled d levels too high, so such a compound's gap is typically 0.6 to 1.1 eV too narrow, and can close."], "caution": "The crystal's structure or ground state is in some doubt; see the notes after the results.", "values": {"sites": {"Cu": {"Vzz_1e21_V_per_m2": -0.76, "asymmetry": 0.67, "Vzz_axis": "at 53° to its shortest bond (to S)", "isotope": "63Cu", "quadrupole_coupling_size_MHz": 4.02, "highest_NQR_line_MHz": 2.15}, "Sb": {"Vzz_1e21_V_per_m2": -24.5, "asymmetry": 0.11, "isotope": "121Sb", "quadrupole_coupling_size_MHz": 321, "highest_NQR_line_MHz": 96.1}, "S1": {"Vzz_1e21_V_per_m2": -8.69, "asymmetry": 0.26, "isotope": "33S", "quadrupole_coupling_size_MHz": 14.6, "highest_NQR_line_MHz": 7.38}, "S2": {"Vzz_1e21_V_per_m2": 11.3, "asymmetry": 0.11, "isotope": "33S", "quadrupole_coupling_size_MHz": 18.9, "highest_NQR_line_MHz": 9.47}}}, "structure": {"cell": {"a": 6.045, "b": 3.772, "c": 14.409}, "sites": [["Cu", "4c", 0.2458, 0.25, 0.1736], ["Sb", "4c", 0.2738, 0.25, 0.9364], ["S", "4c", 0.1216, 0.25, 0.3224], ["S", "4c", 0.378, 0.25, 0.5986]], "relaxed_in": "r²SCAN+rVV10", "starting_structure": "a measured one from the Crystallography Open Database"}, "ground_state": {"method": "r²SCAN+rVV10", "program": "dft", "energy_above_hull_meV_per_atom": 2, "magnetic_order": "none"}, "notes_on_the_results": {"notes": ["By Löwdin's projections, Cu's d orbitals hold 9.77 electrons, and dxy + dx²−y² − (dxz + dyz)/2 − dz² is −0.01, with z along the axis of Vzz. These counts move charge from anions to cations, so they compare only between sites with like neighbours, and to about 0.03 electron. A positive imbalance makes Vzz more positive, but uneven p orbitals, which aren't counted, often outweigh it.", "The remaining notes are on the crystal's structure and ground state.", "Learned potentials relaxed some other structures of this formula and put them higher, and DFT didn't calculate them, so one may still be lower."]}, "run_times": {"this_property": ["r²SCAN+rVV10 single point with electric field gradients (16 atoms, 120 k-points): 17 s on 4 vCPUs (AMD EPYC).", "r²SCAN+rVV10 single point (16 atoms, 120 k-points): 25 s on 4 vCPUs (AMD EPYC).", "Together these used 2.8 vCPU-minutes."]}}